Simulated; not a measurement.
{"formula": "NbAu3", "space_group": "P4/mmm", "property": "optical response and colour of a metal", "method": {"name": "r²SCAN", "program": "dft", "known_error": "In our tests on 21 metals, its reflectance near 633 nm missed the measured one by 4 percentage points in the median, but by 19 to 28 in copper, TiN and AuAl₂, and in an earlier test by 38 in VN."}, "notes": ["The spectrum is that of independent particles, without local fields or spin–orbit coupling. The free electrons' damping isn't calculated, but taken as 0.1 eV. The transitions between bands are smeared by 0.1 eV, and their lifetimes, which would smooth peaks and dips, are left out.", "A reflectance is a flat surface's at normal incidence, and the colour is that of its mirror reflection in daylight. They and ε are means over polarisations. The film is free-standing and has that mean ε, and the sunlight is AM1.5G. The sphere is far smaller than the wavelength, and a value for a range is a mean over photon energy. The dip is the lowest clear local minimum from 390 to 750 nm, and its place is only rough.", "r²SCAN puts the filled d bands of Au too high, so any transitions from them begin too low, in a true metal by some tenths of an eV.", "The lowest plasmon is taken as the first energy at which ε₁ rises through zero with an ε₂ under 2, or under 5 if that zero is sharp. The strongest peak of energy loss can lie far higher. Over 8 eV ε₁ often grazes zero, so the plasmon can be many eV wide, and another zero could have counted. Its energy hasn't been tested against measurement."], "structure": {"cell": {"a": 2.913, "c": 8.245}, "sites": [["Nb", "1a", 0, 0, 0], ["Au", "1b", 0, 0, 0.5], ["Au", "2h", 0.5, 0.5, 0.2438]], "relaxed_in": "r²SCAN", "starting_structure": "a calculated one from the Alexandria database"}, "values": {"unscreened_plasma_energy_of_free_electrons_eV": 6.29, "least_unscreened_plasma_energy_over_polarisations_eV": 4.51, "polarisation_of_plasmon_and_onset": "across c", "lowest_plasmon_eV": 11.54, "interband_onset_eV": null, "reflectance_percent": {"450 nm": 41, "550 nm": 61, "633 nm": 62, "650 nm": 63}, "permittivity_at_633_nm": {"ε1": -8.0, "ε2": 18}, "dip_in_reflectance": {"wavelength_nm": 460, "reflectance_percent": 41}, "interband_ε2": {"0.5 eV": 76, "0.75 eV": 53, "1 eV": 35, "1.25 eV": 27, "1.5 eV": 23, "2 eV": 17, "3 eV": 15, "5 eV": 8.8}, "plasmonic_quality_−ε1/ε2_at_633_nm": 0.44, "colour_CIELAB": {"L*": 81, "a*": -2, "b*": 16, "C*": 17}, "sunlight_absorbed_by_an_opaque_piece_percent": 34, "daylight_through_a_10_nm_film_percent": 29, "width_of_hyperbolic_range_eV": 0.0, "absorption_of_a_small_sphere_in_water_um2_per_um3": {"400 to 700 nm": 18, "700 to 1350 nm": 4.2}, "mean_interband_ε2_from_800_to_2500_nm": 41}, "ground_state": {"method": "r²SCAN", "program": "dft", "energy_above_hull_meV_per_atom": 3, "magnetic_order": "none"}, "notes_on_the_results": {"notes": ["The free electrons' plasma energy is 6.29 eV (7.0 across c and 4.5 along c). The plasmon is given for light polarised across c, where the crystal conducts best. That polarisation's ε₁ first rises through zero at 2.72 eV, but with an ε₂ of 12 that is too damped to count as a plasmon. The lowest zero that is sharp, or has little loss, is the plasmon at 11.54 eV.", "Up to 8 eV, the mean ε₂ of the transitions between bands has local peaks of 77 at 0.5 eV and 15 at 3.1 eV. For light polarised across c, the ε₂ of the transitions between bands is already over 1 at 0.3 eV, the lowest energy that is looked at, so no onset is given. A clear window, in which it stays under 1 just above the plasmon, is looked for only where the plasmon lies under 5 eV.", "At 633 nm, depending on the polarisation, it reflects 64% across c and 59% along c, a contrast of 4 points by the unrounded values.", "Between 0.5 and 5 eV, a small sphere of it in water absorbs with its most prominent peak at 2.56 eV, where its cross-section for each volume is 27 μm² per μm³ and ε is −1.3 + 7.8i for the polarisation that absorbs most. By 5 eV that cross-section has risen further, to 61. The sphere's plasmon needs ε₁ near −3.5 and a small ε₂.", "From 6.21 eV to 6.72 eV, ε₁ is negative for one polarisation and positive for another, and that is the widest of several such stretches. But to count as hyperbolic it has to be larger in size than ε₂ in both, and no such range is 0.05 eV wide. Within that stretch it comes nearest at 6.41 eV, where ε is −0.34 + 5.0i across c and 0.38 + 5.5i along c."]}, "run_times": {"this_property": ["r²SCAN single point with independent-particle optics (4 atoms, 864 k-points, 432-point k-mesh for the optics, 64 bands, k·p interpolation between the k-points): 37 s on 4 vCPUs (AMD EPYC)."]}}